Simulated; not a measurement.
{"formula": "CuHg2AlS4", "space_group": "I-4", "property": "point defect", "of": {"defect": "Cu vacancy"}, "method": {"name": "DD-RSH-CAM supercell at one k-point, with the atoms held where r²SCAN left them after a search in PBEsol, and corrected for its size", "program": "VASP 6.6.1, with our DFT code for the band gap and the permittivities, and pydefect 0.10.1 for the correction"}, "notes": ["Those differ slightly, which adds to the error of any difference between the runs, and can by itself fail a check.", "The remaining notes are on the crystal's structure and ground state.", "r²SCAN puts Cu's and Ag's filled d levels too high, so such a compound's gap is typically 0.6 to 1.1 eV too narrow, and can close."], "caution": "Some of these results are doubtful; see the notes after them.", "values": {"host_band_gap_eV": 1.78, "stable_charges": [0, -1], "transition_levels": [{"charges": "0/-1", "above_valence_band_eV": 0.98, "below_conduction_band_eV": 0.79}]}, "structure": {"cell": {"a": 5.648, "c": 10.938}, "sites": [["Cu", "2a", 0, 0, 0], ["Hg", "2b", 0, 0, 0.5], ["Hg", "2c", 0, 0.5, 0.25], ["Al", "2d", 0, 0.5, 0.75], ["S", "8g", 0.2057, 0.2531, 0.8745]], "relaxed_in": "r²SCAN", "starting_structure": "a calculated one from the Alexandria database"}, "ground_state": {"method": "r²SCAN", "program": "our DFT code", "energy_above_hull_meV_per_atom": 16, "magnetic_order": "none"}, "notes_on_the_results": {"notes": ["Charges from +1 to −1 were calculated, in a supercell of 48 atoms whose images lie 10.5 Å apart. There, at one mean-value k-point, away from Γ, VASP relaxed seven defect structures with PBEsol, and then, with r²SCAN, the best at each charge that the defect held. A relaxation stops, often at its first step in the second functional, once it is predicted to gain under 4 meV more in the first or 8 meV in the second, and that gain is counted. One that runs out of steps may have up to 50 meV left. The size correction (after Kumagai and Oba) uses a static permittivity of 14.1 to 19.0 by axis, from our DFT code's perturbation theory with r²SCAN. That functional gives this crystal a direct gap of only 0.50 eV, so the permittivity is a rough one, from a coarse k-mesh that avoids the points of high symmetry.", "VASP then ran DD-RSH-CAM on three of the defect's structures and on the perfect cell, with the atoms held. Those are the states that were stable in r²SCAN or might become so, and the hybrid hasn't tested any other charge. The valence-band top is the perfect cell's highest level, moved by r²SCAN's step from its k-point to the true top, and the gap of 1.8 eV is DD-RSH-CAM's by our DFT code. These values leave out spin–orbit coupling, which narrows the ground state's gap by 0.03 eV. DD-RSH-CAM's share of exact exchange falls from 100% at short range to 12% at long range, which is the inverse of the crystal's electronic permittivity, and is half way between at 0.4 Å. In our tests DD-RSH-CAM gives Cu₂O its measured gap, but makes those of CuCl, CuBr and CuI 0.5 to 0.8 eV too wide.", "As the Fermi level rises through the gap, the defect's charge goes from 0 to −1. (0/−1) lies 0.98 eV above the valence-band top and 0.79 eV below the conduction-band bottom. No positive state was found to be stable in the gap (though the crossing (+1/0) lies only 0.37 eV inside the valence band).", "Counting from the valence-band top, the study from r²SCAN's energies, in HSE06's gap of 1.3 eV, has (0/−1) shallow, about 0.049 eV from the valence-band top by a hydrogen-like model.", "At a charge of −1, its 4 nearest S (at first 2.30 Å away) move about 0.05 Å inwards. At a charge of 0, with one unpaired electron and 91% of the atoms' spin on one Cu, its 4 nearest S (at first 2.30 Å away) move about 0.05 Å inwards.", "At a charge of +1, DD-RSH-CAM leaves a force of 0.8 eV/Å, net of any in the perfect cell, on an atom of a localised state that misses being stable by 0.37 eV, so that state might gain up to some tenths of an eV by relaxing."], "on_the_method": {"known_error": "This sort of defect wasn't checked systematically, but donors' levels deeper than 0.1 eV were 0.4 eV from measured ones on average, and anion vacancies' 0.2 eV."}}, "run_times": {"this_property": ["Our DFT code, r²SCAN DFPT permittivity and Born charges with their ground state (8 atoms, 245 k-points, further k-points of its own for the field's response): 47 s on 16 vCPUs (AMD EPYC).", "Our DFT code, RPA@r²SCAN dielectric matrix at one q-point with its ground state (8 atoms, 4 k-points, 728 empty bands, 150 eV screening cutoff): 7 s on 16 vCPUs (AMD EPYC).", "Our DFT code, DD-RSH-CAM single point (8 atoms, 5×5×5 k-mesh): 55 s on 16 vCPUs (AMD EPYC).", "Our DFT code, DD-RSH-CAM's screened stand-in single point with band energies (8 atoms, 5×5×5 k-mesh, bands at 1 k-point): 63 s on 16 vCPUs (Intel Xeon).", "Our DFT code, r²SCAN single point (8 atoms, 4×4×4 k-mesh): 11 s on 4 vCPUs (Intel Xeon Platinum 8259CL).", "Our DFT code, HSE06 single point with band energies (8 atoms, 5×5×5 k-mesh, bands at 1 k-point): 36 s on 16 vCPUs (AMD EPYC).", "Our DFT code, r²SCAN single point with band energies (8 atoms, 5×5×5 k-mesh, bands at 4 k-points): 7 s on 4 vCPUs (Intel Xeon).", "Our DFT code, r²SCAN DFPT permittivity and Born charges with their ground state (8 atoms, 4×4×4 k-mesh): 10 min on 4 vCPUs (Intel Xeon Platinum 8259CL).", "Our DFT code, r²SCAN DFPT Γ-point phonons with their ground state (8 atoms, 4×4×4 k-mesh): 30 min on 4 vCPUs (Intel Xeon Platinum 8259CL).", "pydefect, finite-size charge corrections, 8 runs: 2 to 6 s each on 4 vCPUs, summing to 27 s.", "Its runs, timed or not, include those on the perfect crystal, and the semilocal search for the defect's structures."]}}